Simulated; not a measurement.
{"material": "amorphous SiO₂/largely crystalline HfO₂ with an oxide layer of 75% Tb and 25% Ca", "family": "dipole layers between amorphous silica and largely crystalline hafnia", "design": {"dopant": "Tb", "codopant": "Ca", "share": 25}, "added_cations_1e14_per_cm2": {"Ca": 1.81, "Tb": 5.44}, "method": "Learned potentials made this structure. NEP89 quenched the two films, and PET-MAD relaxed them, and then, with every mass set to 25 u, melted the middle of the stack at 5000 K, held it at 3200 K for 4.5 ps, cooled it to 1400 K in 9 ps and then to 100 K, and relaxed it. r²SCAN in our DFT code at 500 eV (PAW, Γ point, dipole correction) then relaxed it for up to 12 steps, towards 0.12 eV/Å. Atoms tagged 0 stayed where the potentials put them, and those tagged 2 moved as one body. The undoped stacks' and crystalline oxides' values were calculated beforehand in our DFT code, with the same PAW files. A threshold shift is the vacuum step of a blank, which is the same stack with a layer of HfO₂, less this stack's. The learned potential is poor for open 4f shells, so it melted Y in place of Tb, and only the DFT relaxation tells the two apart. There Tb is trivalent, with its 4f electrons held in the core, so their levels are left out of the gap.", "check_against_measurements": "This method missed its check: for six elements, differences between mean shifts were 0.32 V off, where 0.25 was allowed and predicting no change gives 0.44. That supports a large change's direction, and not its size. The other quantities are unchecked. No measured shift was compared for Ca. No measured shift was compared for Tb.", "limits": "There is no silicon channel, gate metal or fixed charge, and the layer was put at the interface by hand. The potentials have no explicit long-range electrostatics. PET-MAD's energies favour large dipoles more than r²SCAN's do, so it probably exaggerates differences between layers. The slab's free faces can set its gap. The melt's height is fixed by an assumed volume for each oxide, which the added thickness mostly repeats.", "note": "This is one small glass. Its step scatters from glass to glass by 0.6 to 1.2 V, depending on the layer, so only the mean of many is a prediction. A state's shares are as our DFT code divides it among the atoms, and another division would give other shares.", "caution": "Some of these results are doubtful; see the notes after them.", "zero_of_the_shifts": "The blank only adds HfO₂ to HfO₂, which should shift nothing, yet its vacuum step lies 0.26 ± 0.05 V from that of the stack with no layer, for an unknown cause. So the zero of these shifts is unsure by about that much, and those from the blank were mostly more negative than the measured ones.", "threshold_shift_of_all_cells_V": {"mean": -0.544, "standard_error": 0.074, "cells": 127, "mean_from_the_stack_with_no_layer": -0.282}, "r2SCAN": {"vacuum_step_hafnia_less_silica_eV": -0.779, "slab_gap_eV": 3.868, "highest_filled_state_shares": {"Si": 0.0, "O": 0.95, "Hf": 0.05, "Tb": 0.0, "Ca": 0.0}, "lowest_empty_state_shares": {"Si": 0.0, "O": 0.42, "Hf": 0.57, "Tb": 0.01, "Ca": 0.0}, "threshold_shift_V": -1.062, "largest_force_left_eV_per_angstrom": 0.115, "dopants": {"Ca": {"effective_coordination_number": 4.35, "oxygen_bond_angstrom": 2.348, "share_of_its_oxygens_on_Si": 1.0, "share_of_its_oxygens_on_Hf": 0.12}, "Tb": {"effective_coordination_number": 5.61, "oxygen_bond_angstrom": 2.304, "share_of_its_oxygens_on_Si": 0.69, "share_of_its_oxygens_on_Hf": 0.56}}, "Si_O_Si_bridges": 35, "oxygens_on_one_Si": 26, "O_O_bonds": 0}, "structure_from_the_learned_potentials": {"cell_angstrom": [10.5, 10.5, 29.0], "elements": "Si O O O O Si Si O O O Si O Si O O Si Si O Si Si O O O O O O O Si O O Si O O O O O O O Si O Si Si O O Si O Si O O O O Si O O O O Si O O O Si O O Si O O Si O O Si Si Si O O O O Hf O O Hf Hf O O O O O Hf O O O O O Hf O O O Hf O O O O O O Hf O O Hf Hf Hf O O O O O Hf O O Hf Hf Hf O O Hf O O Hf O O O O Hf Hf O O Hf O Hf O Hf Hf O Hf Hf O O Tb Tb O O O Tb Ca Tb Tb Tb O O O O O O O Ca", "tags": "1111101001001000110101010100110100111100100110101001001000011110010110111121112112111211121211222122111121221212211111122222212121221122221222221111111111111111111", "positions_angstrom": [[7.108, 3.507, 12.136], [7.38, 9.065, 12.225], [1.294, 6.385, 12.125], [2.494, 1.647, 14.635], [7.917, 7.07, 14.25], [1.683, 9.349, 5.849], [9.137, 6.917, 9.481], [3.358, 4.165, 8.445], [4.925, 0.256, 5.607], [7.221, 5.077, 12.676], [9.61, 0.079, 6.034], [5.833, 0.377, 8.074], [0.882, 5.145, 15.764], [0.012, 7.313, 8.726], [5.95, 8.423, 5.278], [5.747, 9.278, 8.344], [8.38, 1.874, 9.911], [1.629, 8.945, 17.774], [7.364, 8.308, 6.122], [4.098, 2.496, 11.538], [2.105, 6.207, 7.693], [0.035, 9.774, 14.784], [8.967, 1.576, 5.856], [5.414, 1.005, 17.503], [4.511, 8.769, 7.398], [5.886, 9.042, 9.933], [7.072, 8.589, 7.705], [4.584, 9.181, 5.804], [10.058, 4.733, 14.888], [3.992, 1.114, 12.39], [1.116, 0.447, 8.154], [2.893, 3.459, 11.947], [8.209, 4.13, 6.546], [3.106, 8.949, 5.126], [0.279, 1.215, 12.906], [9.587, 6.071, 10.827], [7.671, 3.146, 10.667], [5.511, 3.192, 11.927], [8.014, 2.541, 6.778], [8.266, 6.064, 8.446], [0.609, 10.137, 13.342], [0.682, 6.831, 7.321], [0.907, 7.991, 6.243], [2.243, 9.975, 13.146], [7.314, 9.405, 10.685], [1.533, 2.036, 8.139], [5.883, 2.374, 16.69], [8.243, 2.182, 8.35], [1.308, 4.831, 9.865], [2.145, 10.183, 7.161], [6.48, 2.259, 6.37], [3.359, 0.533, 13.828], [10.131, 0.107, 7.591], [10.202, 5.732, 6.665], [7.712, 0.416, 10.283], [7.892, 6.78, 5.952], [8.597, 5.654, 6.896], [3.987, 2.076, 7.179], [8.492, 9.428, 5.714], [8.437, 8.22, 10.144], [0.55, 5.253, 11.257], [3.293, 6.566, 10.01], [9.915, 1.869, 10.225], [5.31, 1.259, 6.811], [0.48, 10.253, 5.155], [3.588, 2.083, 9.935], [3.064, 2.584, 8.378], [1.426, 10.459, 9.674], [5.208, 5.994, 14.156], [2.675, 5.5, 9.012], [1.993, 7.465, 17.149], [6.808, 5.795, 14.123], [4.628, 2.901, 15.77], [3.568, 7.832, 20.196], [1.956, 9.205, 22.06], [1.083, 2.865, 19.696], [8.631, 2.108, 19.876], [7.384, 10.459, 20.245], [8.954, 9.205, 22.059], [5.43, 0.688, 19.579], [1.893, 4.618, 19.163], [3.706, 8.879, 23.873], [10.191, 7.767, 19.753], [10.083, 2.156, 15.615], [7.616, 7.727, 19.62], [1.952, 1.232, 21.859], [9.902, 2.871, 13.783], [0.206, 5.248, 20.255], [3.603, 4.856, 20.281], [5.455, 3.953, 22.059], [6.682, 2.396, 19.803], [8.956, 3.957, 22.062], [5.48, 7.524, 19.86], [3.592, 10.43, 20.259], [3.705, 1.186, 23.813], [0.204, 6.438, 23.823], [3.707, 10.318, 22.342], [3.491, 7.456, 16.546], [7.205, 6.437, 23.818], [1.956, 3.956, 22.057], [6.289, 7.678, 16.498], [5.429, 9.245, 18.792], [8.968, 8.98, 17.287], [5.35, 4.062, 19.512], [0.208, 3.627, 23.872], [7.096, 5.1, 20.297], [5.455, 7.732, 23.449], [0.204, 10.32, 22.343], [2.659, 2.874, 16.272], [7.204, 3.627, 23.874], [1.992, 1.349, 17.517], [0.204, 8.88, 23.872], [8.953, 1.233, 21.862], [3.364, 4.251, 17.685], [2.182, 1.297, 19.593], [2.251, 4.609, 15.024], [4.047, 2.3, 19.537], [8.904, 5.94, 19.636], [8.902, 9.264, 19.323], [8.954, 7.733, 23.449], [8.956, 6.484, 21.865], [3.706, 6.436, 23.821], [5.454, 2.481, 23.448], [5.453, 1.232, 21.862], [0.205, 1.186, 23.815], [1.695, 8.311, 19.896], [7.203, 8.878, 23.873], [0.856, 4.247, 17.134], [5.453, 6.48, 21.865], [0.601, 10.194, 20.119], [8.955, 2.481, 23.448], [1.954, 7.734, 23.452], [8.795, 6.024, 17.59], [6.07, 3.734, 17.644], [0.205, 5.072, 22.349], [5.456, 9.203, 22.056], [3.706, 5.07, 22.347], [7.206, 1.186, 23.819], [8.158, 7.386, 16.342], [7.206, 5.069, 22.347], [1.954, 6.484, 21.868], [1.955, 2.482, 23.444], [7.206, 10.32, 22.345], [3.705, 3.628, 23.872], [0.164, 3.912, 12.101], [9.013, 7.722, 12.478], [1.26, 1.962, 10.996], [4.363, 10.251, 14.776], [8.025, 2.727, 13.223], [9.241, 0.823, 18.527], [4.858, 9.303, 16.64], [1.947, 8.384, 10.809], [4.954, 5.544, 16.528], [0.051, 0.279, 16.72], [8.663, 3.784, 16.746], [0.946, 6.766, 16.06], [7.336, 2.182, 16.091], [1.842, 6.616, 18.54], [5.326, 6.033, 18.624], [0.076, 9.118, 12.193], [7.159, 5.129, 15.567], [8.93, 3.774, 18.925], [3.251, 5.39, 13.027]]}, "structure_after_r2SCAN": {"cell_angstrom": [10.5, 10.5, 29.0], "elements": "Si O O O O Si Si O O O Si O Si O O Si Si O Si Si O O O O O O O Si O O Si O O O O O O O Si O Si Si O O Si O Si O O O O Si O O O O Si O O O Si O O Si O O Si O O Si Si Si O O O O Hf O O Hf Hf O O O O O Hf O O O O O Hf O O O Hf O O O O O O Hf O O Hf Hf Hf O O O O O Hf O O Hf Hf Hf O O Hf O O Hf O O O O Hf Hf O O Hf O Hf O Hf Hf O Hf Hf O O Tb Tb O O O Tb Ca Tb Tb Tb O O O O O O O Ca", "tags": "1111101001001000110101010100110100111100100110101001001000011110010110111121112112111211121211222122111121221212211111122222212121221122221222221111111111111111111", "positions_angstrom": [[7.011, 3.247, 12.056], [7.338, 9.034, 12.231], [1.177, 6.322, 12.099], [2.24, 1.145, 14.525], [7.674, 6.804, 14.115], [1.683, 9.349, 5.849], [9.124, 6.91, 9.49], [3.358, 4.165, 8.445], [4.925, 0.256, 5.607], [6.992, 4.812, 12.521], [9.61, 0.079, 6.034], [5.833, 0.377, 8.074], [0.574, 4.815, 15.522], [0.012, 7.313, 8.726], [5.95, 8.423, 5.278], [5.747, 9.278, 8.344], [8.35, 1.781, 9.878], [1.314, 8.599, 17.433], [7.364, 8.308, 6.122], [4.026, 2.305, 11.472], [2.105, 6.207, 7.693], [-0.346, 9.353, 14.284], [8.967, 1.576, 5.856], [5.026, 0.634, 17.192], [4.511, 8.769, 7.398], [5.838, 9.01, 9.93], [7.072, 8.589, 7.705], [4.584, 9.181, 5.804], [9.747, 4.424, 14.665], [3.573, 0.904, 12.175], [1.116, 0.447, 8.154], [2.937, 3.403, 11.846], [8.209, 4.13, 6.546], [3.106, 8.949, 5.126], [0.287, 1.007, 12.715], [9.518, 6.01, 10.808], [7.604, 3.048, 10.586], [5.503, 2.671, 11.937], [8.014, 2.541, 6.778], [8.266, 6.064, 8.446], [0.47, 9.896, 13.001], [0.682, 6.831, 7.321], [0.907, 7.991, 6.243], [2.088, 9.556, 12.989], [7.274, 9.344, 10.685], [1.533, 2.036, 8.139], [5.539, 1.98, 16.364], [8.243, 2.182, 8.35], [1.279, 4.832, 9.82], [2.145, 10.183, 7.161], [6.48, 2.259, 6.37], [3.166, 0.175, 13.621], [10.131, 0.107, 7.591], [10.202, 5.732, 6.665], [7.668, 0.343, 10.242], [7.892, 6.78, 5.952], [8.597, 5.654, 6.896], [3.987, 2.076, 7.179], [8.492, 9.428, 5.714], [8.361, 8.162, 10.142], [0.465, 5.2, 11.199], [3.299, 6.525, 10.039], [9.875, 1.765, 10.208], [5.31, 1.259, 6.811], [0.48, 10.253, 5.155], [3.598, 2.002, 9.853], [3.064, 2.584, 8.378], [1.46, 10.447, 9.646], [4.984, 5.822, 13.932], [2.675, 5.5, 9.012], [1.672, 7.112, 16.842], [6.569, 5.554, 13.921], [4.3, 2.566, 15.454], [3.221, 7.393, 19.908], [1.562, 8.784, 21.725], [0.71, 2.485, 19.386], [8.238, 1.708, 19.554], [7.013, 10.042, 19.906], [8.561, 8.784, 21.724], [5.036, 0.275, 19.261], [1.497, 4.248, 18.878], [3.313, 8.458, 23.538], [9.861, 7.378, 19.458], [9.889, 1.83, 15.359], [7.287, 7.333, 19.174], [1.558, 0.812, 21.524], [9.829, 2.633, 13.561], [-0.17, 4.86, 19.933], [3.214, 4.446, 19.969], [5.062, 3.533, 21.724], [6.291, 1.982, 19.481], [8.562, 3.536, 21.727], [5.121, 7.109, 19.55], [3.16, 9.978, 19.915], [3.311, 0.766, 23.478], [-0.19, 6.018, 23.488], [3.313, 9.897, 22.007], [3.15, 7.072, 16.198], [6.812, 6.016, 23.483], [1.563, 3.536, 21.722], [5.943, 7.277, 16.3], [5.042, 8.847, 18.494], [8.715, 8.622, 16.982], [4.936, 3.639, 19.168], [-0.186, 3.206, 23.537], [6.703, 4.721, 19.964], [5.061, 7.312, 23.114], [-0.189, 9.899, 22.008], [2.329, 2.504, 16.043], [6.81, 3.207, 23.539], [1.605, 0.973, 17.241], [-0.189, 8.46, 23.537], [8.559, 0.813, 21.527], [3.079, 3.793, 17.461], [1.789, 0.907, 19.291], [1.924, 4.236, 14.779], [3.658, 1.864, 19.245], [8.527, 5.541, 19.322], [8.591, 8.897, 19.028], [8.561, 7.313, 23.114], [8.563, 6.064, 21.53], [3.313, 6.016, 23.486], [5.061, 2.061, 23.113], [5.059, 0.812, 21.527], [-0.189, 0.766, 23.48], [1.365, 7.94, 19.593], [6.81, 8.458, 23.538], [0.551, 3.922, 16.89], [5.059, 6.06, 21.53], [0.192, 9.801, 19.797], [8.562, 2.061, 23.113], [1.561, 7.314, 23.117], [8.537, 5.603, 17.294], [5.754, 3.328, 17.332], [-0.188, 4.651, 22.014], [5.063, 8.783, 21.722], [3.312, 4.65, 22.012], [6.812, 0.765, 23.484], [7.821, 7.022, 16.185], [6.812, 4.648, 22.012], [1.56, 6.064, 21.533], [1.562, 2.061, 23.11], [6.813, 9.899, 22.01], [3.311, 3.207, 23.537], [0.142, 3.806, 11.984], [8.992, 7.725, 12.557], [1.279, 1.913, 10.893], [4.301, 9.926, 14.42], [7.962, 2.474, 13.107], [8.9, 0.452, 18.196], [4.528, 8.902, 16.327], [1.948, 8.349, 10.723], [4.642, 5.142, 16.227], [-0.267, -0.117, 16.388], [8.325, 3.372, 16.434], [0.618, 6.437, 15.757], [6.993, 1.75, 15.781], [1.524, 6.255, 18.22], [4.93, 5.628, 18.321], [-0.013, 9.034, 11.731], [6.842, 4.782, 15.322], [8.55, 3.369, 18.626], [3.063, 5.337, 12.894]]}, "notes_on_the_results": {"known_limit": "Where our DFT code holds a lanthanide's 4f shell in the core, it uses pslibrary's PAW files with an added f projector. That projector was set by agreement with VASP, so a repeat in VASP isn't wholly independent. "}, "run_times": ["melt and quench of 2 cells with the learned potential PET-MAD, 64 runs (163 atoms): 2,043 to 5,479 s each on 4 vCPUs (AMD EPYC, Intel Xeon).", "r²SCAN relaxation in our DFT code, 127 runs (163 atoms): 131 to 1,026 s each on 16 vCPUs (AMD EPYC, Intel Xeon).", "HSE06 single point in our DFT code, 4 runs (163 atoms): 568 to 912 s each on 16 vCPUs (AMD EPYC, Intel Xeon)."]}